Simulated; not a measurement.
{"material": "In₀.₅Ga₀.₅P₀.₈₇₅Sb₀.₁₂₅/Zn₀.₁₂₅Cd₀.₈₇₅S₀.₂₅Se₀.₇₅ on Zn₀.₂₅Mg₀.₇₅Se(110)", "family": "junctions between semiconductors of different families", "design": {"substrate": "Zn0.25Mg0.75Se", "face": "110", "first": "In0.5Ga0.5P0.875Sb0.125", "second": "Zn0.125Cd0.875S0.25Se0.75"}, "junction": "In₀.₅Ga₀.₅P₀.₈₇₅Sb₀.₁₂₅/Zn₀.₁₂₅Cd₀.₈₇₅S₀.₂₅Se₀.₇₅ on Zn₀.₂₅Mg₀.₇₅Se(110)", "substrate": "Zn0.25Mg0.75Se", "face": "110", "method": "VASP. Each layer is strained to the substrate's lattice and relaxed in r²SCAN+rVV10. Its band edges are HSE06's, plus the shift that spin–orbit coupling gives the valence edge in r²SCAN. A superlattice of the two, relaxed in r²SCAN, lines them up. An alloy's conduction edge is the centre of its lowest unfolded valley. Its valence edge comes from the centre of its cell's three top levels, split again by the standard three-band formula, with its parents' calculated splitting under this strain and the cell's own strength of spin–orbit coupling.", "check_against_measurements": {"summary": "Against 14 measured junctions between families, the barrier for holes missed by 0.38 eV on average and by up to 0.75. Ten have germanium or its tin alloy as one side, six of them from one laboratory, and all ten steps came out too large in size. Only two join a III–V to a II–VI, and both came out about 0.2 eV too small. The other two, with silicon and copper chloride, came out 0.6 eV too small, and silicon-rich layers were left out of these rules after that was seen. Ten were measured on (001), where the offset depends on the interface's make-up, and all were calculated on (110). Barriers for electrons missed by 0.34 on average, their changes were no better than predicting none, and the gaps weren't scored.", "properties": {"barrier for holes": {"bar": "missed, with values 0.38 eV off on average against a bar of 0.34, though its error in a change is 0.17 where predicting no change has 0.49", "least_change_taken_as_resolved": "0.65 eV"}}, "failed": {"barrier for electrons": "an error in a change of 0.34 eV, against a bar of 0.17 and 0.33 for predicting no change"}}, "limits": "The atoms are at rest and the interfaces abrupt. Each layer is taken as coherent and uniform, whether or not it could be grown so. This method's gaps are mostly too small, by up to about 0.3 eV in cubic III–V compounds, 0.5 in cubic II–VI ones and 0.9 in ZnO, so it can close a narrow gap that is really open. Real interfaces between families mix and dope each other, which is left out. Against the centre of the top levels in cells of 256 atoms, in r²SCAN without spin–orbit coupling, an alloy's valence edge was mostly within 0.04 eV, but up to 0.12 too low in alloys of very unlike anions, whose highest, partly localised level lay up to 0.18 above it. The small cell also mixes the valleys, so the conduction edge can lie 0.3 eV above the cell's lowest level, and is then uncertain by about 0.1.", "definition": "A barrier is the step in energy that a carrier meets in passing from the first layer into the second, as the mean of the superlattice's two interfaces. For electrons it is the second layer's conduction edge less the first's, and for holes the first layer's valence edge less the second's.", "barriers_eV": {"HSE06": {"electrons": -0.204, "holes": 0.79}, "HSE06 with spin–orbit coupling": {"electrons": -0.204, "holes": 0.751}}, "alignment_as_calculated": "of type II, with electrons in the second layer and holes in the first, whose edges lie 0.81 eV apart, though its smaller barrier is near enough to zero for the method's error to change the type", "first_layer": {"material": "In0.5Ga0.5P0.875Sb0.125", "cell": "one special quasirandom structure of 32 atoms", "unstrained_a_by_Vegards_law_A": 5.742, "mean_strain_in_plane_percent": 2.09, "strain_along_growth_axis_percent": -1.1, "mean_tensile_stress_in_plane_GPa": 3.3, "mean_bond_lengths_A": {"Ga–P": 2.421, "Ga–Sb": 2.587, "In–P": 2.569, "In–Sb": 2.754}, "band_gap_eV": {"HSE06": 1.05, "HSE06 with spin–orbit coupling": 1.01}, "HSE06_valleys_above_conduction_edge_eV": {"Γ": [0.0], "L": [0.49, 0.51, 0.74, 0.79], "X": [0.91, 0.92, 0.72], "Δ": [0.91, 0.92, 0.81]}, "splitting_of_top_two_valence_bands_from_its_parents_under_this_strain_eV": 0.177, "small_cells_own_highest_level_above_the_valence_edge_eV": 0.047, "structure_before_relaxing": {"cell_A": [[8.29, 0.0, 0.0], [0.0, 11.724, 0.0], [0.0, 0.0, 8.02]], "symbols": ["In", "P", "In", "P", "Ga", "P", "In", "P", "In", "P", "Ga", "Sb", "In", "P", "In", "P", "Ga", "P", "Ga", "P", "Ga", "Sb", "In", "P", "In", "P", "Ga", "P", "Ga", "P", "Ga", "P"], "positions_A": [[0.0, 0.0, 1.003], [0.0, 1.466, 3.008], [2.073, 2.931, 3.008], [2.073, 4.396, 1.003], [0.0, 0.0, 5.013], [0.0, 1.466, 7.018], [2.073, 2.931, 7.018], [2.073, 4.396, 5.013], [0.0, 5.862, 1.003], [0.0, 7.328, 3.008], [2.073, 8.793, 3.008], [2.073, 10.258, 1.003], [0.0, 5.862, 5.013], [0.0, 7.328, 7.018], [2.073, 8.793, 7.018], [2.073, 10.258, 5.013], [4.145, 0.0, 1.003], [4.145, 1.466, 3.008], [6.218, 2.931, 3.008], [6.218, 4.396, 1.003], [4.145, 0.0, 5.013], [4.145, 1.466, 7.018], [6.218, 2.931, 7.018], [6.218, 4.396, 5.013], [4.145, 5.862, 1.003], [4.145, 7.328, 3.008], [6.218, 8.793, 3.008], [6.218, 10.258, 1.003], [4.145, 5.862, 5.013], [4.145, 7.328, 7.018], [6.218, 8.793, 7.018], [6.218, 10.258, 5.013]]}, "structure_after_relaxing": {"cell_A": [[8.29, 0.0, 0.0], [0.0, 11.724, 0.0], [0.0, 0.0, 8.031]], "symbols": ["In", "P", "In", "P", "Ga", "P", "In", "P", "In", "P", "Ga", "Sb", "In", "P", "In", "P", "Ga", "P", "Ga", "P", "Ga", "Sb", "In", "P", "In", "P", "Ga", "P", "Ga", "P", "Ga", "P"], "positions_A": [[-0.162, 0.049, 1.018], [-0.12, 1.507, 3.13], [2.115, 2.867, 3.046], [2.046, 4.448, 1.032], [-0.047, -0.039, 4.97], [-0.026, 1.41, 6.884], [1.987, 2.99, 6.988], [2.172, 4.56, 4.986], [-0.042, 5.929, 1.073], [-0.02, 7.527, 3.047], [2.073, 8.721, 3.158], [2.153, 10.249, 1.1], [-0.053, 5.894, 4.97], [-0.137, 7.414, 7.015], [2.099, 8.708, 6.861], [2.048, 10.334, 4.892], [4.335, -0.084, 1.184], [4.288, 1.384, 3.05], [6.196, 2.891, 3.076], [6.234, 4.326, 1.142], [4.179, -0.173, 4.874], [4.162, 1.292, 7.024], [6.291, 3.016, 6.974], [6.12, 4.446, 4.882], [4.177, 5.892, 1.045], [4.16, 7.42, 3.137], [6.212, 8.803, 3.053], [6.15, 10.119, 1.025], [4.203, 5.895, 4.98], [4.276, 7.304, 6.909], [6.183, 8.808, 6.983], [6.23, 10.23, 4.995]]}}, "second_layer": {"material": "Zn0.125Cd0.875S0.25Se0.75", "cell": "one special quasirandom structure of 32 atoms", "unstrained_a_by_Vegards_law_A": 5.993, "mean_strain_in_plane_percent": -2.19, "strain_along_growth_axis_percent": 2.28, "mean_tensile_stress_in_plane_GPa": -1.7, "mean_bond_lengths_A": {"Cd–S": 2.536, "Cd–Se": 2.624, "Zn–S": 2.345, "Zn–Se": 2.459}, "band_gap_eV": {"HSE06": 1.636, "HSE06 with spin–orbit coupling": 1.557}, "HSE06_valleys_above_conduction_edge_eV": {"Γ": [0.0], "L": [1.96, 1.96, 1.65, 1.65], "X": [2.29, 2.29, 2.04], "Δ": [2.39, 2.39, 2.17]}, "splitting_of_top_two_valence_bands_from_its_parents_under_this_strain_eV": 0.104, "small_cells_own_highest_level_above_the_valence_edge_eV": -0.004, "structure_before_relaxing": {"cell_A": [[8.29, 0.0, 0.0], [0.0, 11.724, 0.0], [0.0, 0.0, 8.589]], "symbols": ["Cd", "S", "Zn", "S", "Cd", "S", "Cd", "Se", "Cd", "Se", "Cd", "Se", "Cd", "S", "Cd", "Se", "Zn", "Se", "Cd", "Se", "Cd", "Se", "Cd", "Se", "Cd", "Se", "Cd", "Se", "Cd", "Se", "Cd", "Se"], "positions_A": [[0.0, 0.0, 1.074], [0.0, 1.466, 3.221], [2.073, 2.931, 3.221], [2.073, 4.396, 1.074], [0.0, 0.0, 5.368], [0.0, 1.466, 7.515], [2.073, 2.931, 7.515], [2.073, 4.396, 5.368], [0.0, 5.862, 1.074], [0.0, 7.328, 3.221], [2.073, 8.793, 3.221], [2.073, 10.258, 1.074], [0.0, 5.862, 5.368], [0.0, 7.328, 7.515], [2.073, 8.793, 7.515], [2.073, 10.258, 5.368], [4.145, 0.0, 1.074], [4.145, 1.466, 3.221], [6.218, 2.931, 3.221], [6.218, 4.396, 1.074], [4.145, 0.0, 5.368], [4.145, 1.466, 7.515], [6.218, 2.931, 7.515], [6.218, 4.396, 5.368], [4.145, 5.862, 1.074], [4.145, 7.328, 3.221], [6.218, 8.793, 3.221], [6.218, 10.258, 1.074], [4.145, 5.862, 5.368], [4.145, 7.328, 7.515], [6.218, 8.793, 7.515], [6.218, 10.258, 5.368]]}, "structure_after_relaxing": {"cell_A": [[8.29, 0.0, 0.0], [0.0, 11.724, 0.0], [0.0, 0.0, 8.668]], "symbols": ["Cd", "S", "Zn", "S", "Cd", "S", "Cd", "Se", "Cd", "Se", "Cd", "Se", "Cd", "S", "Cd", "Se", "Zn", "Se", "Cd", "Se", "Cd", "Se", "Cd", "Se", "Cd", "Se", "Cd", "Se", "Cd", "Se", "Cd", "Se"], "positions_A": [[0.012, 0.162, 1.1], [0.13, 1.549, 3.227], [2.028, 2.908, 3.15], [2.031, 4.236, 1.206], [0.032, 0.21, 5.384], [0.023, 1.452, 7.59], [2.042, 2.961, 7.66], [2.05, 4.182, 5.293], [0.09, 5.866, 1.047], [0.005, 7.302, 3.24], [2.081, 8.881, 3.229], [2.143, 10.35, 1.068], [0.048, 5.897, 5.467], [0.015, 7.278, 7.606], [2.03, 8.81, 7.613], [2.039, 10.26, 5.438], [4.121, 0.045, 1.096], [4.03, 1.459, 3.115], [6.259, 2.879, 3.227], [6.248, 4.358, 1.075], [4.128, 0.095, 5.388], [4.118, 1.361, 7.705], [6.243, 2.871, 7.603], [6.244, 4.31, 5.422], [4.047, 5.76, 1.115], [4.143, 7.282, 3.244], [6.212, 8.883, 3.231], [6.137, 10.385, 1.079], [4.102, 5.807, 5.404], [4.13, 7.24, 7.607], [6.259, 8.801, 7.623], [6.261, 10.297, 5.438]]}}, "superlattice_before_relaxing": {"cell_A": [[8.29, 0.0, 0.0], [0.0, 11.724, 0.0], [0.0, 0.0, 33.399]], "symbols": ["In", "P", "In", "P", "Ga", "P", "In", "P", "In", "P", "Ga", "Sb", "In", "P", "In", "P", "Ga", "P", "Ga", "P", "Ga", "Sb", "In", "P", "In", "P", "Ga", "P", "Ga", "P", "Ga", "P", "In", "P", "In", "P", "Ga", "P", "In", "P", "In", "P", "Ga", "Sb", "In", "P", "In", "P", "Ga", "P", "Ga", "P", "Ga", "Sb", "In", "P", "In", "P", "Ga", "P", "Ga", "P", "Ga", "P", "Cd", "S", "Zn", "S", "Cd", "S", "Cd", "Se", "Cd", "Se", "Cd", "Se", "Cd", "S", "Cd", "Se", "Zn", "Se", "Cd", "Se", "Cd", "Se", "Cd", "Se", "Cd", "Se", "Cd", "Se", "Cd", "Se", "Cd", "Se", "Cd", "S", "Zn", "S", "Cd", "S", "Cd", "Se", "Cd", "Se", "Cd", "Se", "Cd", "S", "Cd", "Se", "Zn", "Se", "Cd", "Se", "Cd", "Se", "Cd", "Se", "Cd", "Se", "Cd", "Se", "Cd", "Se", "Cd", "Se"], "positions_A": [[8.128, 0.049, 1.018], [8.17, 1.507, 3.13], [2.115, 2.867, 3.046], [2.046, 4.448, 1.032], [8.243, 11.685, 4.97], [8.264, 1.41, 6.884], [1.987, 2.99, 6.988], [2.172, 4.56, 4.986], [8.248, 5.929, 1.073], [8.27, 7.527, 3.047], [2.073, 8.721, 3.158], [2.153, 10.249, 1.1], [8.237, 5.894, 4.97], [8.153, 7.414, 7.015], [2.099, 8.708, 6.861], [2.048, 10.334, 4.892], [4.335, 11.64, 1.184], [4.288, 1.384, 3.05], [6.196, 2.891, 3.076], [6.234, 4.326, 1.142], [4.179, 11.551, 4.874], [4.162, 1.292, 7.024], [6.291, 3.016, 6.974], [6.12, 4.446, 4.882], [4.177, 5.892, 1.045], [4.16, 7.42, 3.137], [6.212, 8.803, 3.053], [6.15, 10.119, 1.025], [4.203, 5.895, 4.98], [4.276, 7.304, 6.909], [6.183, 8.808, 6.983], [6.23, 10.23, 4.995], [8.128, 0.049, 9.049], [8.17, 1.507, 11.161], [2.115, 2.867, 11.077], [2.046, 4.448, 9.063], [8.243, 11.685, 13.001], [8.264, 1.41, 14.916], [1.987, 2.99, 15.019], [2.172, 4.56, 13.017], [8.248, 5.929, 9.104], [8.27, 7.527, 11.079], [2.073, 8.721, 11.189], [2.153, 10.249, 9.131], [8.237, 5.894, 13.002], [8.153, 7.414, 15.047], [2.099, 8.708, 14.893], [2.048, 10.334, 12.923], [4.335, 11.64, 9.215], [4.288, 1.384, 11.082], [6.196, 2.891, 11.107], [6.234, 4.326, 9.173], [4.179, 11.551, 12.906], [4.162, 1.292, 15.056], [6.291, 3.016, 15.005], [6.12, 4.446, 12.914], [4.177, 5.892, 9.077], [4.16, 7.42, 11.169], [6.212, 8.803, 11.085], [6.15, 10.119, 9.057], [4.203, 5.895, 13.011], [4.276, 7.304, 14.94], [6.183, 8.808, 15.014], [6.23, 10.23, 13.026], [0.012, 0.162, 17.163], [0.13, 1.549, 19.29], [2.028, 2.908, 19.213], [2.031, 4.236, 17.269], [0.032, 0.21, 21.447], [0.023, 1.452, 23.653], [2.042, 2.961, 23.723], [2.05, 4.182, 21.356], [0.09, 5.866, 17.11], [0.005, 7.302, 19.303], [2.081, 8.881, 19.292], [2.143, 10.35, 17.131], [0.048, 5.897, 21.529], [0.015, 7.278, 23.669], [2.03, 8.81, 23.676], [2.039, 10.26, 21.501], [4.121, 0.045, 17.159], [4.03, 1.459, 19.178], [6.259, 2.879, 19.29], [6.248, 4.358, 17.137], [4.128, 0.095, 21.451], [4.118, 1.361, 23.768], [6.243, 2.871, 23.666], [6.244, 4.31, 21.485], [4.047, 5.76, 17.178], [4.143, 7.282, 19.307], [6.212, 8.883, 19.293], [6.137, 10.385, 17.142], [4.102, 5.807, 21.467], [4.13, 7.24, 23.669], [6.259, 8.801, 23.686], [6.261, 10.297, 21.501], [0.012, 0.162, 25.831], [0.13, 1.549, 27.958], [2.028, 2.908, 27.881], [2.031, 4.236, 25.937], [0.032, 0.21, 30.116], [0.023, 1.452, 32.321], [2.042, 2.961, 32.392], [2.05, 4.182, 30.024], [0.09, 5.866, 25.778], [0.005, 7.302, 27.971], [2.081, 8.881, 27.96], [2.143, 10.35, 25.8], [0.048, 5.897, 30.198], [0.015, 7.278, 32.338], [2.03, 8.81, 32.344], [2.039, 10.26, 30.169], [4.121, 0.045, 25.827], [4.03, 1.459, 27.846], [6.259, 2.879, 27.958], [6.248, 4.358, 25.806], [4.128, 0.095, 30.119], [4.118, 1.361, 32.436], [6.243, 2.871, 32.335], [6.244, 4.31, 30.154], [4.047, 5.76, 25.846], [4.143, 7.282, 27.976], [6.212, 8.883, 27.962], [6.137, 10.385, 25.81], [4.102, 5.807, 30.135], [4.13, 7.24, 32.338], [6.259, 8.801, 32.354], [6.261, 10.297, 30.17]]}, "superlattice_after_relaxing": {"cell_A": [[8.29, 0.0, 0.0], [0.0, 11.724, 0.0], [0.0, 0.0, 33.399]], "symbols": ["In", "P", "In", "P", "Ga", "P", "In", "P", "In", "P", "Ga", "Sb", "In", "P", "In", "P", "Ga", "P", "Ga", "P", "Ga", "Sb", "In", "P", "In", "P", "Ga", "P", "Ga", "P", "Ga", "P", "In", "P", "In", "P", "Ga", "P", "In", "P", "In", "P", "Ga", "Sb", "In", "P", "In", "P", "Ga", "P", "Ga", "P", "Ga", "Sb", "In", "P", "In", "P", "Ga", "P", "Ga", "P", "Ga", "P", "Cd", "S", "Zn", "S", "Cd", "S", "Cd", "Se", "Cd", "Se", "Cd", "Se", "Cd", "S", "Cd", "Se", "Zn", "Se", "Cd", "Se", "Cd", "Se", "Cd", "Se", "Cd", "Se", "Cd", "Se", "Cd", "Se", "Cd", "Se", "Cd", "S", "Zn", "S", "Cd", "S", "Cd", "Se", "Cd", "Se", "Cd", "Se", "Cd", "S", "Cd", "Se", "Zn", "Se", "Cd", "Se", "Cd", "Se", "Cd", "Se", "Cd", "Se", "Cd", "Se", "Cd", "Se", "Cd", "Se"], "positions_A": [[8.177, 0.095, 1.147], [8.167, 1.638, 3.179], [2.1, 2.989, 3.079], [2.058, 4.465, 1.008], [8.237, 11.802, 4.996], [8.259, 1.527, 6.904], [1.981, 3.111, 7.008], [2.159, 4.693, 5.01], [8.272, 5.908, 1.122], [8.261, 7.652, 2.984], [2.07, 8.867, 3.118], [2.174, 10.303, 0.978], [8.228, 6.037, 4.95], [8.145, 7.535, 7.012], [2.09, 8.835, 6.875], [2.034, 10.441, 4.888], [4.291, 11.786, 1.147], [4.26, 1.508, 3.037], [6.18, 3.002, 3.121], [6.219, 4.401, 1.205], [4.162, 11.657, 4.857], [4.149, 1.401, 7.013], [6.28, 3.126, 6.991], [6.114, 4.57, 4.917], [4.147, 5.879, 1.211], [4.149, 7.551, 3.164], [6.195, 8.947, 3.096], [6.133, 10.321, 1.146], [4.194, 6.021, 5.007], [4.264, 7.427, 6.929], [6.17, 8.925, 7.01], [6.222, 10.346, 5.04], [8.124, 0.164, 9.06], [8.158, 1.625, 11.162], [2.102, 2.984, 11.115], [2.041, 4.559, 9.094], [8.254, 11.792, 12.991], [8.302, 1.472, 14.903], [2.015, 3.02, 15.008], [2.167, 4.676, 13.079], [8.244, 6.041, 9.099], [8.26, 7.621, 11.087], [2.065, 8.811, 11.219], [2.145, 10.359, 9.166], [8.24, 6.015, 13.04], [8.199, 7.53, 15.086], [2.096, 8.858, 14.927], [2.052, 10.45, 12.941], [4.324, 11.759, 9.219], [4.284, 1.507, 11.086], [6.189, 3.022, 11.106], [6.226, 4.446, 9.176], [4.174, 11.677, 12.915], [4.125, 1.289, 15.135], [6.268, 2.948, 14.867], [6.108, 4.567, 12.928], [4.168, 6.004, 9.081], [4.155, 7.526, 11.164], [6.208, 8.914, 11.083], [6.142, 10.239, 9.071], [4.183, 6.026, 13.018], [4.238, 7.424, 14.941], [6.197, 8.82, 14.907], [6.23, 10.341, 13.01], [-0.012, 0.118, 17.027], [0.137, 1.44, 19.219], [2.025, 2.829, 19.156], [2.04, 4.267, 17.248], [0.037, 0.118, 21.4], [0.026, 1.326, 23.632], [2.049, 2.831, 23.71], [2.061, 4.045, 21.338], [0.069, 5.944, 17.053], [-0.003, 7.141, 19.388], [2.075, 8.693, 19.346], [2.108, 10.214, 17.201], [0.048, 5.727, 21.595], [0.018, 7.165, 23.685], [2.043, 8.682, 23.641], [2.045, 10.166, 21.489], [4.131, -0.144, 17.262], [4.037, 1.355, 19.208], [6.27, 2.78, 19.218], [6.253, 4.338, 17.097], [4.139, -0.004, 21.481], [4.13, 1.243, 23.796], [6.251, 2.752, 23.661], [6.244, 4.155, 21.458], [4.078, 5.867, 16.945], [4.154, 7.131, 19.266], [6.224, 8.726, 19.254], [6.156, 10.176, 17.036], [4.115, 5.668, 21.433], [4.145, 7.115, 23.632], [6.264, 8.696, 23.633], [6.269, 10.192, 21.439], [0.012, 0.032, 25.813], [0.145, 1.418, 27.945], [2.034, 2.788, 27.84], [2.045, 4.131, 25.91], [0.031, 0.136, 30.153], [-0.021, 1.418, 32.367], [2.05, 2.932, 32.407], [2.057, 4.046, 29.978], [0.092, 5.755, 25.796], [0.014, 7.192, 27.984], [2.088, 8.776, 27.925], [2.148, 10.225, 25.762], [0.032, 5.733, 30.173], [-0.077, 7.162, 32.296], [2.017, 8.618, 32.237], [2.038, 10.173, 30.119], [4.13, -0.098, 25.836], [4.031, 1.326, 27.845], [6.266, 2.729, 27.938], [6.256, 4.238, 25.804], [4.145, -0.013, 30.142], [4.201, 1.346, 32.439], [6.268, 3.004, 32.531], [6.256, 4.128, 30.156], [4.066, 5.662, 25.835], [4.149, 7.17, 27.981], [6.22, 8.773, 27.975], [6.144, 10.243, 25.794], [4.134, 5.635, 30.107], [4.213, 7.143, 32.282], [6.254, 8.863, 32.473], [6.279, 10.202, 30.179]]}, "run_times": ["r²SCAN+rVV10 relaxation of a strained layer in VASP, 2 runs (32 atoms): 1,687 to 2,022 s each on 16 vCPUs (AMD EPYC).", "r²SCAN and HSE06 levels of a strained layer in VASP, 2 runs (32 atoms): 2,084 to 2,462 s each on 16 vCPUs (AMD EPYC).", "r²SCAN levels of a strained layer, without and with spin–orbit coupling, in VASP, 2 runs (32 atoms): 783 to 1,113 s each on 16 vCPUs (AMD EPYC).", "r²SCAN relaxation of the superlattice in VASP (128 atoms): 3,729 s on 60 vCPUs (AMD EPYC)."]}